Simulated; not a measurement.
{"formula": "C10H11NTe", "space_group": "P-1", "property": "orbital make-up of the electronic states", "method": {"name": "r²SCAN+rVV10, with Löwdin's projections of the states", "program": "our DFT code", "known_error": "In our tests on 61 crystals, our DFT code and VASP agreed within 0.05 eV on a centre and 1 point on a share nine times in ten, but another choice of orbitals often changes a share by 10 to 60% of itself, and typically moves a centre by 0.1 eV, or by 0.3 for an early metal's d and 0.7 for a metal's p."}, "notes": ["Our DFT code projects the states on free atoms' orbitals, made orthogonal by Löwdin's method, and our own script averages over energy, so counts and shares are approximate.", "A shell's centre is the mean energy of the middle 80% of its filled states, over all its element's atoms, and its marks are the means around their 10% and 90% points. Its count includes its share of the bonds, so a formally empty shell has one too.", "What a shell has below the lowest energy that is counted, as in the 2s bands of N, O and F, is left out, so its count can be short.", "Energies are from the valence-band top, and states are counted down to −12 eV, or −17 for Te 5s. A shell may have gaps between its marks, so its centre is a mean and needn't be a level. Weight in a distant band can pull a mark far out, and the centre too.", "The shares of the highest filled and the lowest empty state are means over any states that are degenerate with them. Those within 0.3 eV can differ, since a flatter band nearby can outweigh that state.", "The rest of the states lies in shells that aren't named, such as most elements' outer s, or in no orbital, as between the atoms.", "These states are calculated without spin–orbit coupling, which would split Te 5p.", "The remaining notes are on the crystal's structure and ground state.", "In a crystal of molecules, the gap in r²SCAN+rVV10 was typically 35 to 45% narrower than by G₀W₀ in our tests."], "values": {"filled_shells": {"C 2p": {"electrons_per_atom": 2.9, "centre_eV": -5.13, "lower_mark_eV": -9.5, "upper_mark_eV": -1.8}, "H 1s": {"electrons_per_atom": 0.7, "centre_eV": -6.27, "lower_mark_eV": -9.9, "upper_mark_eV": -3.5}, "N 2p": {"electrons_per_atom": 3.1, "centre_eV": -4.92, "lower_mark_eV": -8.5, "upper_mark_eV": -0.2}, "Te 5s": {"electrons_per_atom": 1.7, "centre_eV": -10.3, "lower_mark_eV": -13.8, "upper_mark_eV": -4.0}, "Te 5p": {"electrons_per_atom": 3.6, "centre_eV": -2.49, "lower_mark_eV": -6.1, "upper_mark_eV": -0.2}}, "shares_within_0.3_eV_of_the_valence_band_top_percent": {"C 2p": 41, "N 2p": 26, "Te 5p": 25, "H 1s": 7, "the rest": 2}, "shares_within_0.3_eV_of_the_conduction_band_bottom_percent": {"C 2p": 59, "Te 5p": 20, "H 1s": 3, "N 2p": 2, "the rest": 16}, "shares_of_the_highest_filled_state_percent": {"C 2p": 43, "N 2p": 29, "Te 5p": 19, "H 1s": 7, "the rest": 2}, "shares_of_the_lowest_empty_state_percent": {"C 2p": 56, "Te 5p": 22, "H 1s": 3, "N 2p": 2, "the rest": 17}}, "structure": {"cell": {"a": 7.499, "b": 8.345, "c": 9.141, "alpha": 66.02, "beta": 66.24, "gamma": 83.54}, "sites": [["C", "2i", 0.0598, 0.1683, 0.1937], ["C", "2i", 0.0867, 0.6148, 0.19], ["C", "2i", 0.1196, 0.344, 0.1423], ["C", "2i", 0.1431, 0.648, 0.5955], ["C", "2i", 0.1535, 0.0782, 0.088], ["C", "2i", 0.2746, 0.4257, 0.9788], ["C", "2i", 0.2934, 0.2301, 0.4697], ["C", "2i", 0.3096, 0.158, 0.9286], ["C", "2i", 0.3498, 0.1482, 0.5856], ["C", "2i", 0.3674, 0.3332, 0.8753], ["H", "2i", -0.0002, 0.6599, 0.2924], ["H", "2i", 0.0607, 0.8989, 0.684], ["H", "2i", 0.061, 0.6964, 0.0724], ["H", "2i", 0.1132, 0.7676, 0.5007], ["H", "2i", 0.1017, 0.9443, 0.1308], ["H", "2i", 0.2, 0.5544, 0.5349], ["H", "2i", 0.2415, 0.6342, 0.1607], ["H", "2i", 0.2569, 0.6825, 0.626], ["H", "2i", 0.237, 0.3022, 0.3722], ["H", "2i", 0.3221, 0.5618, 0.9322], ["H", "2i", 0.4849, 0.4, 0.7499], ["N", "2i", 0.0323, 0.4309, 0.2497], ["Te", "2i", 0.4564, 0.0155, 0.7724]], "relaxed_in": "r²SCAN+rVV10", "starting_structure": "a measured one from the Crystallography Open Database"}, "ground_state": {"method": "r²SCAN+rVV10", "program": "our DFT code", "energy_above_hull_meV_per_atom": 292, "magnetic_order": "none"}, "notes_on_the_results": {"notes": ["The remaining notes are on the crystal's structure and ground state.", "Its volume ends 8% smaller than in the measured structure from which it began. The calculation leaves out thermal and zero-point expansion."]}, "run_times": {"this_property": ["Our DFT code, r²SCAN+rVV10 single point with density of states (46 atoms, 4×4×4 k-mesh, 8×8×8 k-mesh for the density of states): 1.9 min on 16 vCPUs (AMD EPYC)."]}}